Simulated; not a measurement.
{"formula": "Pd3CuAu", "space_group": "C2/c", "property": "Bader charges", "method": {"name": "r²SCAN, with Bader's analysis of the density", "program": "our DFT code", "known_error": "In our tests on over 100 crystals, our DFT code's and VASP's mean charges of an element differed by 0.01 e in the median, and by about 0.3 e at most, in perchlorates, where our DFT code's match a calculation with all the electrons."}, "notes": ["A Bader charge is not an oxidation state: in a salt it's usually smaller, and in an alloy it also counts how the atoms share the space.", "Our own script averages the atoms' charges, and gives any maximum of the density on a bond between two like atoms of a non-metal or metalloid to those atoms.", "Electrons between the atoms, as in an electride, count as an atom's unless the density has a maximum there.", "The values leave out spin–orbit coupling."], "structure": {"cell": {"a": 4.798, "b": 13.747, "c": 4.804, "beta": 110.57}, "sites": [["Pd", "4e", 0, 0.0495, 0.25], ["Pd", "4e", 0, 0.2495, 0.25], ["Pd", "4e", 0, 0.4481, 0.25], ["Cu", "4e", 0, 0.8519, 0.25], ["Au", "4e", 0, 0.652, 0.25]], "relaxed_in": "r²SCAN", "starting_structure": "a calculated one from the Alexandria database"}, "values": {"mean_charges_e": {"Pd": -0.04, "Cu": 0.35, "Au": -0.22}, "mean_basin_volumes_Å3": {"Pd": 15.2, "Cu": 11.3, "Au": 17.3}}, "ground_state": {"method": "r²SCAN", "program": "our DFT code", "energy_above_hull_meV_per_atom": 13, "magnetic_order": "none"}, "run_times": {"this_property": ["Our DFT code, r²SCAN single point with Bader charges (10 atoms, 675 k-points): 22 s on 16 vCPUs (AMD EPYC)."]}}